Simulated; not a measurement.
{"formula": "Sr4Fe2WMoO12", "space_group": "P-1", "property": "magnetic ordering temperature, exchange couplings and magnons", "method": {"name": "r²SCAN linear response, with a classical Monte Carlo", "program": "The DFT code and UppASD 6.0.2", "known_error": "On insulators it came within a fifth of the measured ordering temperature for 10 of 16 in our first test, but within a quarter for only 3 of 11 in a second, where it gave 0.5 to 5 times the measured one."}, "notes": ["The spins are turned slightly, with all the electrons free to relax, and the energy is mapped on E = −Σ J e·e over pairs of unit vectors, so a positive J favours parallel spins.", "The response is on a k-mesh of 216 points, with 412 empty bands and a smearing of 0.1 eV.", "The response leaves out the U with which the crystal was relaxed.", "The Curie–Weiss temperature is much rougher than an ordering temperature, and can have the wrong sign where couplings compete.", "An element's sites are numbered as they come in the structure.", "The values leave out spin–orbit coupling.", "The remaining notes are on the crystal's structure and ground state.", "The gap in r²SCAN+U may be too narrow, but a U on Mo or W can also open a gap in a crystal that is really a metal.", "r²SCAN+U can choose the wrong magnetic order, or give one to a crystal that really has none."], "values": {"neel_temperature_K": null}, "structure": {"cell": {"a": 5.577, "b": 5.627, "c": 9.659, "alpha": 89.69, "beta": 73.44, "gamma": 60.22}, "sites": [["Sr", "2i", 0.2462, 0.3732, 0.1329], ["Sr", "2i", 0.2526, 0.8708, 0.6183], ["Fe", "2i", 0.494, 0.7553, 0.2572], ["W", "1a", 0, 0, 0], ["Mo", "1g", 0, 0.5, 0.5], ["O", "2i", 0.2436, 0.326, 0.628], ["O", "2i", 0.2444, 0.8263, 0.119], ["O", "2i", 0.2129, 0.655, 0.8678], ["O", "2i", 0.22, 0.1288, 0.361], ["O", "2i", 0.2678, 0.1097, 0.8936], ["O", "2i", 0.2885, 0.5931, 0.3829]], "relaxed_in": "r²SCAN+U (U = 2.5 eV on Fe, 3 eV on W and 2.7 eV on Mo)", "starting_structure": "a calculated one from the Materials Project"}, "ground_state": {"method": "r²SCAN+U", "program": "dft", "energy_above_hull_meV_per_atom": 1, "magnetic_order": "antiferromagnetic"}, "notes_on_the_results": {"notes": ["Since this calculation closes the gap, none of the figures below is given as a value.", "In this calculation it is a metal, although the ground state has a gap, so what follows are a metal's couplings and may be far from the insulator's. Its spins are Fe 3.97 μB, with what they induce around them. The moments on Mo (0.66 μB), O1 (0.11 μB), O4 (0.12 μB) and O6 (0.10 μB) count as induced, and not as spins.", "The chief couplings in meV, each with the first atom's number of such neighbours and how their spins lie: Fe–Fe +19.6 (2 at 5.49 Å, parallel), +19.8 (1 at 5.50 Å, parallel), +9.1 (2 at 5.58 Å, parallel), +7.6 (4 at 5.62 Å, parallel), +3.8 (1 at 7.81 Å, parallel), +3.4 (1 at 7.84 Å, parallel), −3.4 (1 at 7.96 Å, opposed).", "All of one atom's couplings add up to: Fe +123 meV. In such a sum each counts as positive where it favours this order. The model fades them out between 7 and 14 Å, and each sum is of the faded ones, though the chief couplings are given whole. In the model, parallel spins lie 6.1 meV per spin above this order, with the structure held.", "In the model this order is stable against every small turn, so no spiral, canting or other order lies lower.", "In a classical Monte Carlo (UppASD) it orders at 340 K, against 476 K in mean field. The Curie–Weiss temperature is +429 K.", "Magnons, by UppASD's linear spin-wave theory without anisotropy: their band is 79 meV wide, and long waves travel at 7.4 km/s in the fastest direction and 4.0 in the slowest. The higher magnons would be broadened by the electrons' spin flips."]}, "run_times": {"this_property": ["r²SCAN single point (40 atoms, 40 k-points, spin-polarised, light settings): 45 s on 16 vCPUs (AMD EPYC).", "r²SCAN single point with exchange couplings (40 atoms, 216 k-points, spin-polarised): 97 min on 32 vCPUs (AMD EPYC).", "UppASD, classical Heisenberg Monte Carlo temperature scan with the model's ground state and spin waves (4 spins and 172 couplings per cell, supercells of some thousands of spins): 31 s on 16 vCPUs (Intel Xeon).", "Together these used 52 vCPU-hours."]}}